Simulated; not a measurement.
{"film": "hydrogenated amorphous silicon carbide (SiC:H) with 42% H", "guest": "Ge", "method": "Plane-wave PAW DFT in our DFT code, at Γ, in fixed periodic cells with one added atom of the guest. Many starts were proposed by a learned potential, and r²SCAN found every structure here, with a cutoff of 330 eV, coarse grids and a held total spin. Energies are single points at those structures, with a free spin and the program's search for lower electronic states, in r²SCAN, r²SCAN+rVV10 and PBEsol at 570 eV, and in HSE06 and DD-PBE0 at 510 eV. (The cutoffs are smooth, and the program's warnings quote their upper ends, 10% higher.) Another method may prefer another site, spin or path than r²SCAN's. DD-PBE0 is PBE0 with 1/ε∞ of exact exchange, here 0.24. A full shell with a wide gap was tested for a magnetic state only in r²SCAN. There is no spin–orbit coupling, and no thermal or zero-point term. A cell's highest filled and lowest empty Kohn–Sham levels are given where they lie at the guest, shifted for its images, which can put them outside the gap.", "cells": "The film is modelled by 5 periodic cells, with no surface, which were chosen from 12 for a low energy and a wide gap. Each was built from chosen groups, with no dangling bond, by Wooten, Winer and Weaire's bond switching on our own rough springs, at a chosen 1.95 g/cm³, so its chemistry is assumed, and a deposited film has more defects. The learned potential PET-MAD-S 1.6 then relaxed each, with or without a brief anneal, and kept whichever of 70 or more local disturbances lowered it, and r²SCAN+rVV10 relaxed it to zero stress. This record uses 3 of them.", "check_against_measurements": "We found no measured energy of solution or charge level to check these against. Ten ions' bonds in silica, two silicate glasses and As₂Se₃ were a mean of 3.7% from those in X-ray absorption, and mostly too long, which missed our mark of 3%. The measured ions have compensating charges nearby, which these lack, and six are in a glass of another composition.", "known_errors": "Cells scatter by a median 0.14 eV, and in 10 trials another seed's first search moved the stablest energy by a mean of 0.15 eV (each about 6% of a typical one), and at worst by 0.65 eV. In cells four times as large, 9 energies at charge +1 moved by a mean of 0.02 eV (about 1%), 16 at +2 by 0.10 eV (2%), and 10 at higher charges by 0.25 eV (5%), and at worst by 0.53 eV. About a tenth of charged sites have a potential that is centred away from the guest, and can be further off. VASP's r²SCAN, at the same structures, differed from 21 energies of solution by a mean of 0.04 eV (1.5%). A search twice as hard found a site over 0.1 eV lower for 16 of 81 charges, and ended that much higher for 3. Real films have rarer and deeper sites, and other defects, than a few small cells do, and their density may differ.", "film_alone": {"atoms_in_a_cell": {"Si": 40, "C": 44, "H": 60}, "density_g_per_cm3": 1.98, "r²SCAN_permittivity_at_Γ_as_a_median_of_three_cells": {"static": 5.76, "optical": 4.25}, "gap_at_Γ_eV": {"r²SCAN": 3.09, "r²SCAN+rVV10": 3.06, "PBEsol": 2.67, "HSE06": 3.7, "DD-PBE0": 4.37}}, "definitions": "An energy of solution is that of moving one atom from its own crystal (diamond-type Ge, relaxed in each semilocal method on a dense mesh), or from the vacuum, to the lowest site found in a cell. Any electrons go to or from the middle of that method's gap. A real contact sets another Fermi level, and each eV higher adds the charge × 1 eV, so a negative energy needn't mean that the metal dissolves. A charge is the whole cell's, and needn't be the guest's oxidation state. Its images are corrected by Kumagai and Oba's scheme. Charges from 0 to +3 were tried. A learned potential relaxed over 100 starts in a cell, in its voids and its bonds, and at each charge r²SCAN relaxed the lowest few and some others. The guest replaces no atom, so a slow reaction with the film could end lower. A charge has values only if r²SCAN leaves no loose electron, hole or spin in the film in at least half of the cells, though the film's own bonds may take up or give a pair of electrons. A level under 0 or over the gap lies in a band. Two of the film's atoms count as bonded up to 0.33 Å over their covalent radii's sum, unless both are Si, Ge, B or P and they share two or more N, O or C neighbours. A bond is listed as broken or made only if their distance also changes by over 0.5 Å, and a metal's contacts with metals, Si or Ge aren't listed.", "stablest_charge_at_mid-gap": {"r²SCAN": "0", "r²SCAN+rVV10": "0", "PBEsol": "0", "HSE06": "0", "DD-PBE0": "0"}, "its_mean_energy_of_solution_eV": {"from_its_crystal": {"r²SCAN": 1.04, "r²SCAN+rVV10": 0.92, "PBEsol": 0.92}, "from_the_free_atom": {"r²SCAN": -2.84, "r²SCAN+rVV10": -3.14, "PBEsol": -3.23, "HSE06": -2.64, "DD-PBE0": -2.65}}, "references'_moments_μB": {"the_free_atom": 2.0}, "mean_charge_levels_over_the_valence_edge_eV": {"r²SCAN": {"+2/0": -0.04}, "r²SCAN+rVV10": {"+2/0": -0.05}, "PBEsol": {"+2/0": -0.11}, "HSE06": {"+2/0": 0.34}, "DD-PBE0": {"+2/0": 0.67}}, "methods_agree_on": {"the_stablest_charge": true, "the_sign_from_its_crystal": true, "the_sign_from_the_free_atom": true}, "by_charge": {"0": {"mean_from_its_crystal_eV": {"r²SCAN": 1.04, "r²SCAN+rVV10": 0.92, "PBEsol": 0.92}, "mean_from_the_free_atom_eV": {"r²SCAN": -2.84, "r²SCAN+rVV10": -3.14, "PBEsol": -3.23, "HSE06": -2.64, "DD-PBE0": -2.65}, "r²SCAN_lowest_sites": {"cell 1": {"from_its_crystal_eV": 1.46, "film's_bonds_changed": {"broken": {"Si–C": 1, "Si–H": 1}}, "neighbours_Å": "H 1.51, C 1.98, Si 2.32, Si 2.33", "cell's_moment_μB": 0, "atoms_within_3.6_Å_of_the_guest_xyz": "H 1.37 0.57 -0.26; C -0.19 -0.18 1.96; Si 0.49 -2.25 -0.28; Si -1.73 1.56 0.09; H -0.88 0.58 2.30; H 0.75 0.04 2.45; H 1.51 2.48 0.58; H -3.06 -0.40 0.46; H -1.81 0.30 -2.63; Si -0.84 -1.79 2.56; H -0.47 2.85 -1.48; H 2.13 2.21 -1.05; C -0.67 -3.00 1.04; H -2.78 -1.42 -1.08; H 0.84 1.76 -2.72; C 2.37 -2.39 0.13; C -3.38 0.59 0.11; C 2.41 2.49 -0.04; C -1.44 3.03 -1.00; H 1.96 -1.41 2.59; H 2.60 0.04 2.45"}, "cell 2": {"from_its_crystal_eV": 0.4, "film's_bonds_changed": {"broken": {"Si–Si": 1, "Si–C": 1}}, "neighbours_Å": "C 1.94, Si 2.32, Si 2.35, Si 2.38", "cell's_moment_μB": 0, "atoms_within_3.6_Å_of_the_guest_xyz": "C -0.81 0.86 -1.53; Si -0.08 1.85 1.40; Si -1.84 -1.24 0.79; Si 0.94 -1.74 1.31; H -0.11 1.55 -1.99; H 0.59 -2.41 -0.92; H 2.37 0.79 -1.34; Si -2.22 1.72 -0.52; C -0.72 -2.52 1.59; H 2.17 2.36 -0.70; Si -1.67 -0.05 -2.84; H 3.10 0.56 0.99; C -1.25 3.03 0.45; C 1.68 -0.86 2.73; H 1.96 -2.69 0.79; H 0.49 3.10 -1.57; Si 2.56 0.72 2.36; C 0.14 -3.38 -1.14"}, "cell 3": {"from_its_crystal_eV": 1.25, "film's_bonds_changed": {"broken": {"Si–C": 1, "C–H": 1}}, "neighbours_Å": "H 1.55, C 1.96, C 1.98, Si 2.41", "cell's_moment_μB": 0, "atoms_within_3.6_Å_of_the_guest_xyz": "H -0.48 -0.15 -1.46; C -1.33 -0.95 1.08; C 1.63 -1.10 0.18; Si -0.42 2.20 0.88; H -1.35 -1.95 0.65; H 1.58 1.11 -1.58; H 1.87 -1.42 -0.83; H 1.33 -1.99 0.71; H 2.15 1.97 0.18; H -1.69 1.54 -2.02; Si -3.01 -0.23 0.62; H -0.15 1.09 3.00; Si -0.76 -1.29 2.85; Si 3.19 -0.20 0.77; C 2.72 1.58 1.03; C 0.06 2.12 2.68; H -0.13 -2.74 -2.15; H 0.38 3.41 -1.06"}}}, "+2": {"mean_from_its_crystal_eV": {"r²SCAN": 4.22, "r²SCAN+rVV10": 4.08, "PBEsol": 3.82}, "mean_from_the_free_atom_eV": {"r²SCAN": 0.34, "r²SCAN+rVV10": 0.03, "PBEsol": -0.33, "HSE06": 0.38, "DD-PBE0": 0.38}, "r²SCAN_lowest_sites": {"cell 1": {"from_its_crystal_eV": 4.27, "charge_correction_in_that_eV": 0.89, "film's_bonds_changed": {"broken": {"Si–H": 1, "Si–C": 1}}, "neighbours_Å": "H 1.53, H 1.66, C 1.92, Si 2.41", "cell's_moment_μB": 0, "atoms_within_3.6_Å_of_the_guest_xyz": "H -1.30 0.26 -0.76; H -0.44 -1.59 0.14; C 1.44 -0.35 -1.22; Si 0.07 1.19 2.09; H -0.07 2.30 -0.77; H 1.05 -0.93 -2.05; H 2.24 -0.90 -0.73; Si 0.27 -2.36 1.32; Si 1.99 1.38 -1.60; H -2.59 -1.08 0.78; H 2.01 -0.77 2.11; C 0.46 2.51 -1.70; H -2.25 1.20 1.76; H 2.93 0.94 0.60; C -1.74 0.72 2.62; C 1.95 -1.82 1.85; H -0.22 3.20 0.65; C 0.36 2.93 1.53; H -0.20 -0.32 -3.35; Si -2.33 -1.08 2.25; H -2.08 1.46 -2.37; C 2.95 1.84 -0.03; H -2.06 -2.47 -1.33; H 2.67 -2.02 1.05"}, "cell 2": {"from_its_crystal_eV": 4.21, "charge_correction_in_that_eV": 1.06, "film's_bonds_changed": {"broken": {"Si–C": 2}, "made": {"Si–H": 1}}, "neighbours_Å": "C 1.89, C 1.95, H 2.06, Si 2.35", "cell's_moment_μB": 0, "lowest_empty_level": {"over_the_film's_valence_edge_eV": 0.43, "share_on_the_guest": 0.31}, "atoms_within_3.6_Å_of_the_guest_xyz": "C -1.28 -1.31 0.42; C -0.08 1.24 -1.50; H -0.23 1.75 1.06; Si 2.13 -0.52 0.86; H -2.08 -1.25 -0.33; Si -0.69 0.10 -2.86; Si 1.11 2.31 1.50; Si -0.59 -3.08 -0.01; C 2.23 0.96 2.08; Si 1.67 1.78 -2.06; C 3.08 -0.69 -0.80; H -2.13 2.47 -0.22; C 0.47 -1.44 -2.95; Si -2.29 -1.43 2.02; H -0.21 -0.59 3.32; Si -1.31 2.78 -1.42; H -2.89 -0.57 -1.70; H -1.05 0.94 3.21"}, "cell 3": {"from_its_crystal_eV": 4.16, "charge_correction_in_that_eV": 0.62, "film's_bonds_changed": {"broken": {"Si–C": 1, "Si–Si": 1, "C–H": 1}}, "neighbours_Å": "H 1.55, C 1.96, C 1.98, Si 2.40", "cell's_moment_μB": 0, "atoms_within_3.6_Å_of_the_guest_xyz": "H -0.48 -0.13 -1.47; C -1.33 -0.95 1.07; C 1.63 -1.10 0.20; Si -0.40 2.20 0.88; H -1.35 -1.96 0.64; H 1.55 1.14 -1.55; H 1.32 -1.99 0.74; H 1.87 -1.44 -0.81; H 2.15 1.99 0.21; Si -3.02 -0.25 0.61; H -1.77 1.53 -2.07; Si -0.75 -1.28 2.84; H -0.12 1.11 3.02; Si 3.17 -0.20 0.79; C 2.72 1.59 1.05; C 0.09 2.14 2.69; H -0.10 -2.76 -2.17; H 0.41 3.40 -1.05; C -2.20 2.74 0.75"}}}}, "charges_with_no_value": {"+1": "In r²SCAN a hole lies in the film, or in a new bond between its anions, in most or all of the cells.", "+3": "In r²SCAN a hole lies in the film, or in a new bond between its anions, in most or all of the cells."}, "doubts": ["Some of these results are doubtful; see the notes after them."], "notes_on_the_results": {"doubts": ["No lower charge than the stablest was tried.", "At charge +2 in cell 3, in r²SCAN, r²SCAN+rVV10 and PBEsol, a hole lies in the film, or in a new bond between its anions."]}, "run_times": ["the guest's starting places, by geometry alone, 3 runs: 54 to 57 s each on 4 vCPUs (Intel Xeon).", "relaxations with a learned potential, and not DFT, 24 runs (145 atoms): 5 to 29 s each on one shared H100.", "relaxations at each charge, in r²SCAN at the searches' cutoff, in our DFT code, 3 runs (145 atoms): 2,116 to 3,412 s each on 8 vCPUs (Intel Xeon).", "single points in r²SCAN, then r²SCAN+rVV10, then PBEsol, with the search for lower states, in our DFT code, 9 runs (144 to 145 atoms): 31 to 180 s each on 8 vCPUs (AMD EPYC, AMD EPYC 9755).", "single points in HSE06, then DD-PBE0, with the search for lower states, in our DFT code, 3 runs (144 atoms): 13 to 19 s each on one H200.", "single points in HSE06, then DD-PBE0, with the search for lower states, in our DFT code, 6 runs (145 atoms): 13 to 25 s each on one H100.", "relaxations of the film with the guest taken out, in r²SCAN at the searches' cutoff, in our DFT code, 3 runs (144 atoms): 168 to 403 s each on 4 vCPUs (AMD EPYC 9755, Intel Xeon).", "relaxations at each charge, in r²SCAN at the searches' cutoff, in our DFT code (145 atoms): 124 s on 4 vCPUs (AMD EPYC 9755).", "single points in r²SCAN, with the search for lower states, in our DFT code (144 atoms): 34 s on 8 vCPUs (AMD EPYC 9755).", "the free atom in r²SCAN, in our DFT code (1 atoms): 193 s on 8 vCPUs (AMD EPYC).", "the free atom in r²SCAN+rVV10, in our DFT code (1 atoms): 156 s on 8 vCPUs (AMD EPYC).", "the free atom in PBEsol, in our DFT code (1 atoms): 48 s on 8 vCPUs (AMD EPYC).", "the free atom in HSE06, in our DFT code (1 atoms): 116 s on 8 vCPUs (AMD EPYC).", "the free atom in DD-PBE0, in our DFT code (1 atoms): 93 s on 8 vCPUs (AMD EPYC).", "the guest's own crystal, relaxed in r²SCAN, in our DFT code (2 atoms): 9 s on 8 vCPUs (AMD EPYC).", "the guest's own crystal, relaxed in r²SCAN+rVV10, in our DFT code (2 atoms): 16 s on 8 vCPUs (AMD EPYC).", "the guest's own crystal, relaxed in PBEsol, in our DFT code (2 atoms): 8 s on 8 vCPUs (AMD EPYC)."]}